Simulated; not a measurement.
{"formula": "C18H12N2O", "space_group": "Pc", "property": "relaxed structure and formation energy", "method": {"name": "r²SCAN+rVV10", "program": "dft", "known_error": "On molecular and organic crystals with hydrogen in our tests, none with a Hubbard U, it put 14 formation energies 0.1 eV per atom below their measured enthalpies, and made volumes 5% too small, on average. Its competing phases and elements may have used any of our builds. Put on one zero, their energies agreed within 0.13 meV per atom in nine of ten, but about one magnetic run in fifty ended in another state."}, "notes": ["The hull is built from a list of measured and predicted phases of these elements, in the same method. Most of those were relaxed by a learned potential and then loosely by DFT, which in a few left the potential's cell as it was.", "The formation energy leaves out zero-point energy, which matters with so much hydrogen.", "The cohesive energy is relative to free atoms, and not to free molecules.", "An organic compound can lie far above the hull and still keep, since its bonds change only over high barriers.", "The groups are judged by their atoms' distances, and leave out bonds to metals.", "A label such as C1 counts that element's sites, in the structure's order.", "The formation energy is relative to graphite, H₂ molecules, O₂ molecules and N₂ molecules.", "Our list of phases has no other structure of this formula, so none was compared.", "In a crystal of molecules, the gap in r²SCAN+rVV10 was typically 35 to 45% narrower than by G₀W₀ in our tests."], "structure": {"cell": {"a": 5.376, "b": 9.494, "c": 12.332, "beta": 100.55}, "sites": [["C", "2a", 0, -0.0079, 0], ["C", "2a", 0.0443, 0.1057, 0.0719], ["C", "2a", 0.1562, 0.2437, 0.3061], ["C", "2a", 0.1717, 0.3622, 0.3816], ["C", "2a", 0.2159, 0.3257, 0.6944], ["C", "2a", 0.2491, 0.2148, 0.7674], ["C", "2a", 0.376, 0.4566, 0.1222], ["C", "2a", 0.4002, 0.4325, 0.7005], ["C", "2a", 0.4696, 0.2073, 0.8485], ["C", "2a", 0.5546, 0.3533, 0.128], ["C", "2a", 0.6187, 0.4275, 0.7855], ["C", "2a", 0.6504, 0.3118, 0.8579], ["C", "2a", 0.6604, 0.0845, 0.5893], ["C", "2a", 0.7041, 0.0287, 0.162], ["C", "2a", 0.7645, 0.3514, 0.2154], ["C", "2a", 0.8003, 0.4604, 0.2937], ["C", "2a", 0.807, 0.1026, 0.5083], ["C", "2a", 0.8956, 0.1235, 0.1517], ["H", "2a", 0.1162, 0.0216, 0.4376], ["H", "2a", 0.0486, 0.3319, 0.6302], ["H", "2a", 0.109, 0.1317, 0.761], ["H", "2a", 0.1924, 0.1808, 0.0662], ["H", "2a", 0.2131, 0.4554, 0.0554], ["H", "2a", 0.3365, 0.3635, 0.4478], ["H", "2a", 0.4994, 0.1165, 0.9029], ["H", "2a", 0.5377, 0.2722, 0.0658], ["H", "2a", 0.5093, 0.1576, 0.596], ["H", "2a", 0.5881, 0.0452, 0.2242], ["H", "2a", 0.7664, 0.1892, 0.4506], ["H", "2a", 0.8204, 0.3059, 0.9202], ["O", "2a", 0.3146, 0.1489, 0.3146], ["N", "2a", 0.0054, 0.4616, 0.3775], ["N", "2a", 0.9389, 0.2429, 0.225]], "relaxed_in": "r²SCAN+rVV10", "before_relaxation": {"source": "a measured one from the Crystallography Open Database", "space_group": "Pc", "cell": {"a": 5.405, "b": 9.699, "c": 12.782, "beta": 100.42}, "sites": [["C", "2a", 0, 0.0033, 0], ["C", "2a", 0.0449, 0.1124, 0.0695], ["C", "2a", 0.16, 0.2387, 0.3018], ["C", "2a", 0.174, 0.3551, 0.3745], ["C", "2a", 0.2416, 0.33, 0.6912], ["C", "2a", 0.2711, 0.2241, 0.7628], ["C", "2a", 0.4002, 0.4579, 0.1203], ["C", "2a", 0.4214, 0.4356, 0.6968], ["C", "2a", 0.485, 0.2212, 0.8444], ["C", "2a", 0.5716, 0.3543, 0.1264], ["C", "2a", 0.6338, 0.4345, 0.7801], ["C", "2a", 0.6613, 0.3235, 0.853], ["C", "2a", 0.6809, 0.0797, 0.5906], ["C", "2a", 0.7247, 0.0293, 0.1608], ["C", "2a", 0.7783, 0.3495, 0.2119], ["C", "2a", 0.8115, 0.4551, 0.2878], ["C", "2a", 0.8171, 0.0923, 0.5092], ["C", "2a", 0.9057, 0.125, 0.1494], ["H", "2a", 0.0942, 0.006, 0.4463], ["H", "2a", 0.0998, 0.3322, 0.6378], ["H", "2a", 0.1512, 0.1545, 0.7578], ["H", "2a", 0.168, 0.1771, 0.0627], ["H", "2a", 0.2646, 0.4587, 0.064], ["H", "2a", 0.3132, 0.3581, 0.4292], ["H", "2a", 0.5064, 0.1487, 0.8929], ["H", "2a", 0.553, 0.2864, 0.0741], ["H", "2a", 0.5593, 0.145, 0.5979], ["H", "2a", 0.6328, 0.0379, 0.2154], ["H", "2a", 0.7853, 0.1648, 0.4611], ["H", "2a", 0.8009, 0.3202, 0.9075], ["O", "2a", 0.315, 0.1457, 0.3116], ["N", "2a", 0.0148, 0.4544, 0.3714], ["N", "2a", 0.9504, 0.2414, 0.222]]}}, "values": {"formation_energy_eV_per_atom": -0.028, "energy_above_hull_meV_per_atom": 199, "cohesive_energy_eV_per_atom": 5.46, "band_gap_eV": 2.42, "gap_is_direct": false, "least_direct_gap_eV": 2.45, "density_g_per_cm3": 1.46, "volume_Å3_per_atom": 9.37, "magnetic_order": "none", "covalent_groups_of_non_metals_per_formula_unit": {"C18H12N2O": 1}, "dimensions_of_bonding": 0, "is_polar": true, "nearest_neighbours_Å": {"C–H": 1.08, "C–O": 1.23, "C–N": 1.29, "C–C": 1.37}, "neighbours": {"C1, C2, C5, C6, C7, C9, C10, C12, C13, C14 and C17": "1 H at 1.08 to 1.09 Å and 2 C at 1.37 to 1.42 Å (C–C–C 119 to 121°)", "C3": "1 O at 1.23 Å, 1 N at 1.39 Å and 1 C at 1.45 Å", "C4": "1 H at 1.09 Å, 1 N at 1.29 Å and 1 C at 1.45 Å (N–C–C 126°)", "C8 and C11": "3 C at 1.41 to 1.44 Å", "C15, C16 and C18": "1 N at 1.37 to 1.44 Å and 2 C at 1.39 to 1.44 Å", "H1, H2, H3, H4, H5, H6, H7, H8, H9, H10, H11 and H12": "1 C at 1.08 to 1.09 Å", "O": "1 C at 1.23 Å", "N1": "2 C at 1.29 and 1.37 Å (119° apart)", "N2": "3 C (1 at 1.38, 1 at 1.39 and 1 at 1.44 Å)"}, "lowest_mixture_of_other_formulas": [{"formula": "C", "share_of_atoms": 0.515}, {"formula": "NH3·H2O", "space_group": "Pbca", "share_of_atoms": 0.212, "formation_energy_eV_per_atom": -0.675}, {"formula": "CH4", "space_group": "I-43m", "share_of_atoms": 0.151, "formation_energy_eV_per_atom": -0.258, "structure_is_from": "the Materials Project"}, {"formula": "NH3", "space_group": "P2_13", "share_of_atoms": 0.121, "formation_energy_eV_per_atom": -0.365, "structure_is_from": "the Materials Project"}], "energy_above_that_mixture_meV_per_atom": 199}, "measured": ["Measured at 292 K: a = 5.405 Å, b = 9.699 Å, c = 12.782 Å and β = 100.42° (Li et al., Organic letters, 2013; COD 1512167). The relaxed volume is 6.1% smaller. In the measured cell, the relaxed fractional coordinates put every atom but H within 0.14 Å of its measured place, and every H within 0.33 Å. A measured place of H is often rough, above all where it was found with X-rays, which hardly see H and put it too near the atom that it is bonded to."], "notes_on_the_results": {"notes": ["DFT reaches this structure both by itself and after a learned potential has taken the relaxation's first steps. No distortion of lower symmetry was looked for, except any that an order of spins or orbitals brings, so the crystal may be unstable against one.", "Its volume ends 6% smaller than in the measured structure from which it began. The calculation leaves out thermal and zero-point expansion.", "The strongest bonds, judged by their lengths, form separate C₁₈H₁₂ON₂ groups, and the shortest contact between those is H–H at 2.05 Å. Between atoms other than H it is C–O at 3.25 Å.", "No moments survive from a start with parallel spins.", "The band gap is indirect, from Γ to the zone-boundary point k = (0, 0.5, 0). The least direct gap lies at a point near k = (0, 0.33, 0). Here k is in the reciprocal axes of the conventional cell."]}, "run_times": {"relaxation_and_ground_state": ["The learned potential PET-MAD, first guess at the structure, which DFT may not use (66 atoms): 52 s on 4 vCPUs (AMD EPYC).", "r²SCAN+rVV10 single point, 2 runs (66 atoms, 16 k-points, spin-polarised): 30 to 38 s each on 16 vCPUs (Intel Xeon).", "r²SCAN+rVV10 relaxation, 4 runs (66 atoms): from 17 s (16 k-points, 4 steps) to 51 s (16 k-points, 13 steps) on 16 vCPUs (Intel Xeon), summing to 2.5 min.", "r²SCAN+rVV10 single point with band energies, 2 runs (66 atoms, 16 k-points): 23 s (bands at 21 k-points) and 40 s (bands at 54 k-points) on 16 vCPUs (Intel Xeon).", "Together these used 79 vCPU-minutes."]}}